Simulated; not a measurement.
{"formula": "Ca2Mo3O8", "space_group": "P6_3mc", "property": "dielectric response", "method": {"name": "r²SCAN+U (U = 2.7 eV on Mo) finite displacements for the vibrations and the Born charges, by forces and Berry phases, and HSE06 perturbation theory for the electronic permittivity, at 0 K, in its magnetic order and averaged over that order's domains", "program": "dft", "known_error": "In our tests of this method on magnetic insulators in which HSE06 gave a value, most of them with a U, the electronic permittivity was typically 5% from the measured one (12 crystals, whose mean errors reached 10%), and the static one typically 7% (15, many measured at room temperature, whose mean errors reached 21%), but no tested crystal had a moment on a 4d or 5d metal."}, "notes": ["Perturbation theory here doesn't take r²SCAN with spin, so the electronic permittivity is HSE06's, on the same structure.", "The indices and the reflectance, at normal incidence, hold well below the gap and above the vibrations, and the polarisability is by Clausius and Mossotti's relation. A single permittivity is a mean over directions, and the single index and the reflectance follow from the mean electronic permittivity. The principal indices are listed lowest first, and the birefringence is their spread.", "Tensors have x along a and y in the plane of a and b, and a Born tensor is that of the atom at its site's listed position, with a row for each direction of the field. An element's sites are numbered in the structure's order.", "The listed frequencies are harmonic, at Γ and transverse, with each degenerate set given once. Stability away from Γ wasn't calculated.", "The static permittivity is for a cell that keeps its shape, so it leaves out any part from a piezoelectric strain.", "The remaining notes are on the crystal's structure and ground state.", "The gap in r²SCAN+U may be too narrow, but a U on Mo or W can also open a gap in a crystal that is really a metal.", "r²SCAN+U can choose the wrong magnetic order, or give one to a crystal that really has none."], "caution": "The crystal's structure or ground state is in some doubt; see the notes after the results.", "structure": {"cell": {"a": 6.361, "c": 10.209}, "sites": [["Ca", "2b", "1/3", "2/3", 0], ["Ca", "2b", "1/3", "2/3", 0.3851], ["Mo", "6c", 0.1645, 0.8355, 0.6684], ["O", "2a", 0, 0, 0.0657], ["O", "2b", "1/3", "2/3", 0.7774], ["O", "6c", 0.1623, 0.8377, 0.2522], ["O", "6c", 0.4732, 0.5268, 0.5577]], "relaxed_in": "r²SCAN+U (U = 2.7 eV on Mo)", "starting_structure": "a calculated one from the Alexandria database"}, "values": {"static_permittivity": 14.1, "electronic_permittivity": 4.51, "ionic_permittivity": 9.62, "refractive_index": 2.12, "principal_refractive_indices": [1.766, 2.282, 2.282], "birefringence": 0.515, "reflectance_below_the_gap": 0.129, "electronic_polarisability_Å3_per_formula_unit": 23.0, "static_permittivity_tensor": [[17.4, 0, 0], [0, 17.4, 0], [0, 0, 7.66]], "electronic_permittivity_tensor": [[5.21, 0, 0], [0, 5.21, 0], [0, 0, 3.12]], "born_charges_e": [{"site": "Ca1", "mean": 2.52, "tensor": [[2.48, 0, 0], [0, 2.48, 0], [0, 0, 2.61]]}, {"site": "Ca2", "mean": 2.65, "tensor": [[2.26, 0, 0], [0, 2.26, 0], [0, 0, 3.44]]}, {"site": "Mo", "mean": 4.42, "tensor": [[5.97, -0.7, -1.51], [-0.7, 5.16, 0.87], [-0.56, 0.33, 2.12]]}, {"site": "O1", "mean": -1.89, "tensor": [[-2.3, 0, 0], [0, -2.3, 0], [0, 0, -1.08]]}, {"site": "O2", "mean": -2.34, "tensor": [[-2.55, 0, 0], [0, -2.55, 0], [0, 0, -1.92]]}, {"site": "O3", "mean": -2.27, "tensor": [[-2.34, -0.66, -0.49], [-0.66, -3.11, 0.28], [-0.54, 0.31, -1.35]]}, {"site": "O4", "mean": -2.47, "tensor": [[-2.41, -0.69, 0.13], [-0.69, -3.2, -0.07], [0.26, -0.15, -1.79]]}], "infrared_active_frequencies_cm-1": [150, 157, 167, 197, 248, 264, 276, 303, 358, 360, 383, 449, 456, 457, 491, 495, 512, 572, 590, 620, 634], "permittivity_that_each_adds": [0.45, 0.48, 0.35, 1.33, 0.3, 0.53, 0.34, 0.0, 0.01, 1.88, 2.46, 0.64, 0.11, 0.14, 0.0, 0.15, 0.15, 0.21, 0.07, 0.0, 0.02], "other_optical_frequencies_cm-1": [65, 102, 111, 112, 139, 163, 186, 190, 209, 274, 283, 301, 355, 370, 371, 373, 388, 450, 456, 460, 464, 465, 495, 521, 550, 569, 619, 625, 661], "highest_polar_longitudinal_frequency_cm-1": 671}, "ground_state": {"method": "r²SCAN+U", "program": "dft", "energy_above_hull_meV_per_atom": 84, "magnetic_order": "antiferromagnetic"}, "notes_on_the_results": {"notes": ["Of the 9.62 that the ions add to the mean permittivity, 2.46 comes from the vibration at 383 cm⁻¹ (kinetic energy 86% O and 13% Mo), 1.88 from that at 360 cm⁻¹ (67% O, 17% Mo and 16% Ca) and 1.33 from that at 197 cm⁻¹ (60% O, 26% Ca and 14% Mo). The lowest vibration that adds 0.1 or more is at 150 cm⁻¹ (79% Mo and 13% Ca), and adds 0.45. The polar vibrations' mean frequency, weighted by what each adds and taken over inverse squares, is 261 cm⁻¹.", "The lowest optical vibration's kinetic energy is 73% Mo and 23% O, and the highest one's 91% O.", "For comparison, the crystal was relaxed again and calculated wholly in PBEsol, with a U of 4.38 eV on Mo. Its volume there is 1.1% smaller. Its gap on the k-mesh is then 1.53 eV. That gives a mean electronic permittivity of 4.69 and a static one of 13.8, with the lowest vibration at 64 cm⁻¹. That relaxation, and any run in PBEsol with phonons or Berry phases, count in this record's times, but not in its values.", "The remaining notes are on the crystal's structure and ground state.", "Another structure of this formula, one from the Materials Project in space group P-1, lies 36 meV per atom below the crystal.", "In its magnetic order, a distortion strains the crystal by up to 0.5% and shifts atoms by up to 0.03 Å, which is averaged out in the structure that is given.", "A U works against bonds between atoms of Mo or W, and favours moments in their place. In this crystal, atoms of Mo or W have moments, and their polyhedra share edges or faces. Not all such neighbours really bond. But if these do, their moments, their couplings and the gap may be false, and a form with shorter bonds may be more stable. An oxide may also seem much more stable than it is: of 36 with such moments, the U lowered the energy above the hull in 28, and by over 100 meV per atom in 11."]}, "run_times": {"this_property": ["r²SCAN+U finite-difference Γ-point phonons with their ground state (52 atoms, 24 k-points, spin-polarised): 2.0 h on 16 vCPUs (Intel Xeon).", "r²SCAN+U single point with Berry-phase polarisation, 47 runs (52 atoms, 45 k-points, spin-polarised): 41 s to 3.9 min each on 16 vCPUs, summing to 85 min.", "HSE06 single point (52 atoms, 12 k-points, spin-polarised): 18 min on 16 vCPUs (AMD EPYC).", "HSE06 DFPT permittivity and Born charges with their ground state (52 atoms, 12 k-points, further k-points of its own for the field's response, spin-polarised): 11 min on 32 vCPUs (AMD EPYC).", "PBEsol+U single point, 2 runs (52 atoms, 16 k-points, spin-polarised): 34 to 73 s each on 4 vCPUs (AMD EPYC).", "PBEsol+U single point (52 atoms, 60 k-points, spin-polarised): 35 s on 16 vCPUs (AMD EPYC).", "PBEsol+U search for the lowest filling of the orbitals (52 atoms, 4 k-points, spin-polarised, light settings): 1.7 min on 16 vCPUs (AMD EPYC).", "PBEsol+U relaxation (52 atoms, 16 k-points, spin-polarised, 7 steps): 43 s on 16 vCPUs (AMD EPYC).", "PBEsol+U single point with band energies, 3 runs (52 atoms, 60 k-points, spin-polarised): from 47 s (bands at 10 k-points) to 2.3 min (bands at 51 k-points) on 16 vCPUs (AMD EPYC), summing to 4.8 min.", "PBEsol+U DFPT Γ-point phonons, permittivity and Born charges with their ground state (52 atoms, 24 k-points, further k-points of its own for the field's response, spin-polarised): 15 min on 16 vCPUs (AMD EPYC).", "Together these used 72 vCPU-hours."]}}